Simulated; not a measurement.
{"formula": "C12H23BrO3", "space_group": "P-1", "property": "effective masses", "method": {"name": "r²SCAN+rVV10 without spin–orbit coupling or phonons, as the bare bands' conductivity masses, averaged over each edge's carriers at 300 K", "program": "The DFT code and BoltzTraP2 26.3.1"}, "notes": ["A carrier's mass is the harmonic mean over directions.", "The distance to the next band is the least at one k-point, among the states within 0.1 eV of the edge.", "A density-of-states mass gives the effective density of states at 300 K, and can lie under the conductivity mass where a band isn't parabolic.", "Values are capped at 50 mₑ. A heavier mass is only rough, and the interpolation's noise can make it far too light.", "Coordinates of k are in the reciprocal axes of the conventional cell.", "The remaining notes are on the crystal's structure and ground state.", "In a crystal of molecules, the gap in r²SCAN+rVV10 was typically 35 to 45% narrower than by G₀W₀ in our tests."], "caution": "Some of these results are doubtful; see the notes after them.", "values": {"electron_mass_mₑ": 2.2, "electron_masses_by_direction_mₑ": {"along a": 0.72, "at 19° from the normal to the ac plane": "over 50", "at 17° from the normal to the ab plane": "over 50"}, "electron_density_of_states_mass_mₑ": 4.8, "effective_density_of_conduction_states_at_300_K_per_cm3": 2.7e+20, "conduction_bottom_at": "zone-boundary point k = (0.5, 0.5, 0)", "distance_to_the_next_conduction_band_eV": 0.57, "hole_mass_mₑ": 22, "hole_masses_by_direction_mₑ": {"at 24° from [110]": 13, "at 25° from [1−11]": 29, "at 13° from [1−1−1]": 44}, "hole_density_of_states_mass_mₑ": 11, "effective_density_of_valence_states_at_300_K_per_cm3": 8.6e+20, "valence_top_at": "zone-boundary point k = (0, 0, 0.5)", "distance_to_the_next_valence_band_eV": 0.0}, "structure": {"cell": {"a": 5.154, "b": 8.152, "c": 16.453, "alpha": 87.32, "beta": 84.3, "gamma": 73.34}, "sites": [["C", "2i", 0.015, 0.4286, 0.3682], ["C", "2i", 0.0462, 0.444, 0.7029], ["C", "2i", 0.0424, 0.7351, 0.0772], ["C", "2i", 0.0481, 0.0545, 0.8023], ["C", "2i", 0.0572, 0.2452, 0.3448], ["C", "2i", 0.0786, 0.4071, 0.8888], ["C", "2i", 0.0949, 0.259, 0.6783], ["C", "2i", 0.102, 0.4486, 0.1602], ["C", "2i", 0.0901, 0.1183, 0.4163], ["C", "2i", 0.1581, 0.8245, 0.1387], ["C", "2i", 0.2344, 0.121, 0.739], ["C", "2i", 0.3703, 0.358, 0.1143], ["H", "2i", -0.0121, 0.3548, 0.1767], ["H", "2i", 0.0826, 0.8431, 0.5376], ["H", "2i", 0.0722, 0.0074, 0.2304], ["H", "2i", 0.1009, 0.7579, 0.3336], ["H", "2i", 0.1248, 0.7549, 0.6847], ["H", "2i", 0.1008, -0.0093, 0.3962], ["H", "2i", 0.1358, 0.4644, 0.9406], ["H", "2i", 0.1429, 0.5334, 0.5817], ["H", "2i", 0.1745, 0.9538, 0.8395], ["H", "2i", 0.2124, 0.6812, 0.0316], ["H", "2i", 0.2197, 0.2426, 0.6197], ["H", "2i", 0.2358, 0.4581, 0.7233], ["H", "2i", 0.2088, 1.0002, 0.0553], ["H", "2i", 0.2299, 0.2087, 0.2985], ["H", "2i", 0.2682, 0.351, 0.8513], ["H", "2i", 0.275, 0.1093, 0.4455], ["H", "2i", 0.2992, 0.7262, 0.1727], ["H", "2i", 0.3359, 0.1251, 0.9383], ["H", "2i", 0.3373, 0.3039, 0.0581], ["H", "2i", 0.3521, 0.0093, 0.7036], ["H", "2i", 0.3859, 0.1624, 0.7683], ["H", "2i", 0.4829, 0.2535, 0.1521], ["H", "2i", 0.4939, 0.4458, 0.0995], ["O", "2i", 0.1532, 0.1417, 0.9666], ["O", "2i", 0.1675, 0.5098, 0.2335], ["O", "2i", 0.3183, 0.9227, 0.0943], ["Br", "2i", 0.3419, 0.4472, 0.4182]], "relaxed_in": "r²SCAN+rVV10", "starting_structure": "a measured one from the Crystallography Open Database"}, "ground_state": {"method": "r²SCAN+rVV10", "program": "dft", "energy_above_hull_meV_per_atom": 125, "magnetic_order": "none"}, "notes_on_the_results": {"notes": ["Electrons, whose edge lies at the zone-boundary point k = (0.5, 0.5, 0): 0.72 mₑ along a, 660 at 19° from the normal to the ac plane and 1900 at 17° from the normal to the ab plane, with a harmonic mean of 2.16. Their density-of-states mass, with all bands and valleys, is 4.82 mₑ. At the edge's own wavevector, the next band lies 0.59 eV higher. Among the states within 0.1 eV of the edge, that vertical distance falls to about 0.57 eV.", "HSE06 puts the conduction bottom at zone-boundary point k = (0.5, 0, 0), so the electrons' masses may differ from these.", "HSE06 puts the valence top at zone-boundary point k = (0.5, 0, 0), so the holes' masses may differ from these.", "A check of the slopes at some points suggests that the interpolation makes the holes about 9% too heavy."], "on_the_method": {"known_error": "We have no test on crystals of molecules or on bands as narrow as its holes', whose masses depend strongly on the functional, and whose real carriers often hop as small polarons."}}, "run_times": {"this_property": ["r²SCAN+rVV10 single point with band energies, 5 runs (78 atoms, 18 k-points): from 19 s (bands at 42 k-points) to 63 s (bands at 320 k-points) on 16 vCPUs, summing to 4.2 min.", "BoltzTraP2, band interpolation and Boltzmann transport (78 atoms, 6 bands, 509 irreducible k-points): 6 s on 4 vCPUs (AMD EPYC).", "Together these used 68 vCPU-minutes."]}}